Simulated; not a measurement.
{"formula": "FeNi2P", "space_group": "Pnma", "property": "magnetocrystalline anisotropy and orbital moments", "method": {"name": "r²SCAN with spin–orbit coupling, in the projected form, by second variation, summed by tetrahedra, without the spins' canting", "program": "dft", "known_error": "On 20 ferromagnetic metals in our tests, given their measured structures and orders, it had the measured easy direction for 16 and the anisotropy constant within a factor of two for 10, but another order can reverse its sign. r²SCAN has no unique form for spins that can tilt. On 60 random magnets with small cells, in the DFT code but with smearing, older PAW data and coarser k-meshes, the spin–orbit part in its multicollinear form, which we trust less, differed from the projected form's by a median of 21%, and had the other sign for 6."}, "notes": ["The anisotropy is for 0 K, and includes the dipolar energy. We haven't tested the orbital moments against measurements.", "The remaining notes are on the crystal's structure and ground state.", "r²SCAN puts the magnetic metals Cr, Fe and Co too low in energy beside many of their compounds, so one that has been made can seem unstable, most of all where that element is among its competing phases.", "r²SCAN can give a metal moments that are too large, or that the real one lacks, and can choose the wrong order."], "caution": "Some of these results are doubtful; see the notes after them.", "values": {"anisotropy_constant_MJ_per_m3": 0.014, "anisotropy_energy_meV_per_magnetic_atom": 0.0039, "easy_axis": "c", "hard_axis": "a", "direction_is_clear_of_the_k_point_error": false, "spin_magnetisation_T": 0.81, "orbital_moments_μB": {"spins along c": {"Fe": 0.056, "Ni": 0.007, "P": 0.0}, "spins along b": {"Fe": 0.041, "Ni": 0.007, "P": -0.002}}}, "structure": {"cell": {"a": 6.357, "b": 6.407, "c": 4.436}, "sites": [["Fe", "4c", 0.0407, 0.25, 0.1107], ["Ni", "8d", 0.1749, 0.0572, 0.6043], ["P", "4c", 0.3809, 0.25, 0.8943]], "relaxed_in": "r²SCAN", "starting_structure": "a calculated one from the Alexandria database"}, "ground_state": {"method": "r²SCAN", "program": "dft", "energy_above_hull_meV_per_atom": 55, "magnetic_order": "ferromagnetic", "kind_of_order_is_decided_in_this_method": false}, "notes_on_the_results": {"notes": ["Spin–orbit coupling is added to the collinear state by second variation. In r²SCAN the spin moments within atomic spheres are Fe 2.91, Ni 0.19 μB.", "The easiest direction comes out as c. Spins along b cost 0.0039 meV per magnetic atom more, and along a, the hardest, 0.0351. The barrier between the first two is K = 0.0139 MJ/m³, to within about 0.0139 from the k-points and how they are summed. K is too near its error, so which direction is easier isn't settled.", "In meV per magnetic atom, the energy along b less that along c is made of +0.0208 from spin–orbit coupling in second variation with smearing, −0.0078 from removing the smearing and −0.0091 from the dipolar fields between the atoms (without a sample's shape). Half the change in each element's spin–orbit energy is Fe −0.0025, Ni +0.0298, P −0.0073. That splits what two elements cause together equally between them, and would add up to the first part if second order were exact.", "Orbital moments are means over a site's atoms, projected on orthogonalised (Löwdin) atomic orbitals, in second variation, and positive where parallel to the atom's spin.", "The anisotropy field 2|K|/M would be 0.043 T and the hardness 0.16, but no field, magnetic hardness or energy product is given as a value, since K's sign isn't settled.", "The dipolar part is summed over the spin density of the run without spin–orbit coupling. It leaves out each atom's field on itself, taking an atom to be all the points that lie nearest to it. With touching spheres as the atoms, it would be −0.0102 meV per magnetic atom, in place of −0.0091.", "In its projected form, r²SCAN sees the spin density only along the direction that is being tested, so a tilt of the spins away from that direction has no exchange field. Symmetry lets the spins cant when they lie along some of these directions. The projected form leaves out the energy of that canting, which can exceed the whole anisotropy, and reverse its sign.", "The finest k-mesh has 2,000 points. The directions' energies are summed on it by tetrahedra, which have no smearing but converge more slowly with the k-mesh. The density, the spin and orbital moments and the elements' shares have a Gaussian smearing of 0.1 eV. The PAW data and the cutoff, of 561 eV, are the defaults of the DFT code.", "The remaining notes are on the crystal's structure and ground state.", "The magnetic order is undecided, since the lowest states are too close to rank with confidence."]}, "run_times": {"this_property": ["r²SCAN single point (16 atoms, 250 k-points, spin-polarised): 53 s on 8 vCPUs (Intel Xeon).", "NumPy and SciPy, dipolar sum over the spin density: 10 s on 8 vCPUs (Intel Xeon).", "r²SCAN single point with force-theorem magnetic anisotropy, continued from the converged state (16 atoms, 250 k-points, 2,000-point k-mesh for the non-self-consistent bands, spin-polarised): 8.5 min on 8 vCPUs (Intel Xeon).", "Together these used 77 vCPU-minutes."]}}